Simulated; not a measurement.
{"material": "Ce(001) on SiO₂(101) (α-cristobalite structure)", "family": "metal films on ceramics with which they would react", "design": {"metal": "Ce(001)", "substrate": "cristobalite-SiO2(101)"}, "method": "The DFT code. r²SCAN+rVV10 with PAW at 450 eV, with spin where the film is Fe, Co, Ni or Cr. A film of four planes (six for Ga, Sb and Bi) is strained to share a cell with the ceramic's slab, usually of up to 140 atoms. PET-MAD picks the best of 16 placings, and DFT relaxes the ceramic's upper half and the film's two nearest planes, with the rest of the film rigid. Barriers use the bulk's HSE06 band edges. Each material's crystal, surface energy and band edges were calculated once beforehand, and aren't among a design's timed runs.", "check_against_measurements": {"summary": "This method failed its check. On 45 pairs that would react, changes in the work of adhesion were 1.3 J/m² from those of liquid drops, mostly read at second hand, where 0.45 was allowed and predicting none gives 0.94. Under half of the large changes had the right sign. The drops' works were divided by 0.78, for temperature. A real drop lies on the products of its reaction, while this film lies on the unreacted crystal. The angle was not scored, and the height and any barrier are unchecked.", "properties": {}}, "no_result": "A structure did not settle.", "run_times": ["search of a film's placings with PET-MAD (192 atoms): 287 s on 16 vCPUs (AMD EPYC).", "r²SCAN+rVV10 relaxation of a slab, 14 runs (48 to 192 atoms): 4,977 to 9,190 s each on 16 vCPUs (AMD EPYC, Intel Xeon).", "r²SCAN+rVV10 relaxation of a slab (144 atoms): 144 s on 16 vCPUs (Intel Xeon)."]}